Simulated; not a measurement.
{"material": "amorphous SiO₂/largely crystalline HfO₂ with an oxide layer of 75% Al and 25% Hg", "family": "dipole layers between amorphous silica and largely crystalline hafnia", "design": {"dopant": "Al", "codopant": "Hg", "share": 25}, "added_cations_1e14_per_cm2": {"Al": 5.44, "Hg": 1.81}, "method": "Learned potentials made this structure. NEP89 quenched the two films, and PET-MAD relaxed them, and then, with every mass set to 25 u, melted the middle of the stack at 5000 K, held it at 3200 K for 4.5 ps, cooled it to 1400 K in 9 ps and then to 100 K, and relaxed it. r²SCAN at 500 eV (PAW, Γ point, dipole correction) then relaxed it for up to 12 steps, towards 0.12 eV/Å. Atoms tagged 0 stayed where the potentials put them, and those tagged 2 moved as one body. The undoped stacks' and crystalline oxides' values were calculated beforehand in the DFT code, with the same PAW files. A threshold shift is the vacuum step of a blank, which is the same stack with a layer of HfO₂, less this stack's.", "check_against_measurements": "This method missed its check: for six elements, differences between mean shifts were 0.32 V off, where 0.25 was allowed and predicting no change gives 0.44. That supports a large change's direction, and not its size. The other quantities are unchecked. Measured with Al alone, in other stacks: +40 mV for each 10¹⁴/cm² (Suarez-Segovia et al., IEEE Electron Device Letters), and +0.12 V for 0.56 nm of its oxide (Zheng et al., IEEE Transactions on Electron Devices, 2022). No measured shift was compared for Hg.", "limits": "There is no silicon channel, gate metal or fixed charge, and the layer was put at the interface by hand. The potentials have no explicit long-range electrostatics. PET-MAD's energies favour large dipoles more than r²SCAN's do, so it probably exaggerates differences between layers. The slab's free faces can set its gap. The melt's height is fixed by an assumed volume for each oxide, which the added thickness mostly repeats.", "note": "This is one small glass. Its step scatters from glass to glass by 0.6 to 1.2 V, depending on the layer, so only the mean of many is a prediction. A state's shares are as the DFT code divides it among the atoms, and another division would give other shares.", "zero_of_the_shifts": "The blank only adds HfO₂ to HfO₂, which should shift nothing, yet its vacuum step lies 0.26 ± 0.05 V from that of the stack with no layer, for an unknown cause. So the zero of these shifts is unsure by about that much, and those from the blank were mostly more negative than the measured ones.", "threshold_shift_of_all_cells_V": {"mean": -0.363, "standard_error": 0.088, "cells": 101, "mean_from_the_stack_with_no_layer": -0.082}, "left_out_of_the_mean_because": "the gap was under 0.2 eV", "r2SCAN": {"vacuum_step_hafnia_less_silica_eV": -0.348, "slab_gap_eV": 0.037, "highest_filled_state_shares": {"Si": 0.0, "O": 0.92, "Hf": 0.05, "Al": 0.0, "Hg": 0.03}, "lowest_empty_state_shares": {"Si": 0.02, "O": 0.49, "Hf": 0.0, "Al": 0.01, "Hg": 0.47}, "threshold_shift_V": -0.614, "largest_force_left_eV_per_angstrom": 1.378, "dopants": {"Al": {"effective_coordination_number": 3.9, "oxygen_bond_angstrom": 1.764, "share_of_its_oxygens_on_Si": 0.58, "share_of_its_oxygens_on_Hf": 0.32}, "Hg": {"effective_coordination_number": 4.5, "oxygen_bond_angstrom": 2.462, "share_of_its_oxygens_on_Si": 0.78, "share_of_its_oxygens_on_Hf": 0.33}}, "Si_O_Si_bridges": 40, "oxygens_on_one_Si": 16, "O_O_bonds": 0}, "structure_from_the_learned_potentials": {"cell_angstrom": [10.5, 10.5, 29.0], "elements": "Si O Si O O Si Si O Si O O O O Si O Si O O O O Si O Si O O Si Si Si O O O O Si O O Si O O O Si O O O Si O Si O O O O O O O Si Si O O O O O O O Si Si Si O Si O O Si O O Hf Hf Hf Hf Hf O O O Hf Hf O Hf Hf O O O O O O Hf O O O O O O Hf Hf O Hf O O O O O O Hf O O O Hf O Hf O Hf Hf O O O O O Hf O Hf O O O O O Hf Hf O Hf Hf O O O O O O O O O Al O Al Hg Al O Al Al O O O O O O Al O Hg O", "tags": "1111001010010000000001011110000101010010101000101011001100011111111100112221222221112211211212121111121211121212221211212212121212211221211121221111111111111111111", "positions_angstrom": [[7.009, 4.762, 9.327], [5.822, 3.243, 17.811], [0.878, 1.253, 11.879], [1.855, 0.18, 12.532], [0.617, 8.298, 5.989], [5.634, 7.336, 8.669], [5.784, 7.02, 16.181], [6.863, 6.361, 9.119], [9.669, 8.157, 11.671], [8.092, 10.269, 8.065], [0.619, 5.64, 6.124], [4.855, 7.987, 9.939], [3.835, 1.949, 5.498], [0.667, 4.243, 6.954], [4.625, 6.351, 7.843], [8.202, 0.136, 6.47], [4.425, 3.103, 7.74], [7.179, 9.641, 5.658], [0.771, 4.534, 8.553], [8.822, 2.155, 8.699], [4.677, 1.736, 8.578], [5.576, 4.277, 9.888], [8.435, 2.931, 7.332], [2.485, 9.261, 9.917], [6.368, 6.31, 17.564], [4.089, 3.854, 10.389], [10.494, 0.315, 16.171], [1.352, 7.004, 6.584], [7.817, 1.752, 6.347], [5.42, 7.312, 5.497], [9.778, 3.491, 6.632], [10.308, 8.886, 10.369], [3.579, 0.453, 6.141], [7.498, 5.1, 13.013], [2.006, 3.444, 6.522], [3.666, 8.666, 10.849], [9.753, 10.49, 5.99], [1.272, 7.04, 8.218], [3.007, 4.952, 9.753], [5.799, 8.831, 6.063], [2.969, 7.45, 11.707], [2.869, 7.014, 6.036], [1.365, 2.749, 12.117], [7.788, 0.97, 9.113], [6.238, 1.427, 8.902], [0.658, 9.84, 6.486], [8.129, 4.529, 10.463], [2.009, 0.063, 5.932], [0.95, 6.263, 10.624], [0.725, 9.852, 8.095], [7.954, 0.536, 10.641], [7.256, 0.759, 13.206], [3.978, 0.544, 7.719], [3.627, 3.347, 6.344], [1.547, 6.722, 12.068], [0.813, 0.822, 10.276], [5.976, 8.555, 7.656], [4.214, 4.76, 5.745], [7.401, 4.099, 7.855], [2.004, 5.556, 13.045], [8.704, 6.876, 11.454], [4.305, 9.616, 11.962], [8.627, 5.255, 11.865], [1.595, 5.716, 9.278], [8.421, 0.366, 12.195], [4.146, 3.915, 12.028], [0.97, 9.828, 9.689], [10.027, 4.752, 12.378], [4.566, 9.791, 5.58], [4.319, 6.324, 6.24], [9.823, 1.098, 12.425], [3.931, 2.26, 9.959], [6.85, 4.39, 21.971], [9.437, 2.637, 23.07], [4.187, 9.639, 23.063], [0.141, 5.951, 19.418], [9.439, 9.636, 23.067], [8.29, 0.89, 23.495], [5.441, 6.138, 21.487], [2.719, 6.139, 21.682], [1.603, 4.39, 21.974], [2.462, 8.323, 16.296], [4.28, 7.488, 16.541], [7.737, 4.608, 18.149], [9.436, 6.135, 23.069], [5.481, 4.392, 23.446], [2.929, 2.771, 17.374], [1.304, 4.383, 19.859], [0.23, 7.892, 23.436], [1.424, 7.758, 19.855], [6.938, 7.908, 19.933], [1.603, 7.89, 21.966], [8.134, 4.681, 15.898], [8.289, 4.39, 23.498], [0.409, 7.734, 12.645], [0.23, 4.385, 23.444], [7.328, 9.89, 17.766], [8.307, 2.586, 18.134], [10.18, 5.402, 16.134], [6.625, 1.372, 18.042], [2.995, 9.224, 14.679], [6.852, 7.884, 21.968], [0.572, 9.466, 16.899], [2.716, 2.642, 21.686], [1.936, 0.572, 19.88], [3.974, 5.044, 19.121], [5.72, 5.836, 15.045], [0.192, 2.632, 21.488], [4.099, 3.14, 18.809], [7.971, 6.136, 21.676], [1.129, 6.791, 16.15], [5.438, 2.648, 21.487], [6.854, 0.89, 21.968], [2.716, 9.64, 21.675], [10.169, 2.584, 19.057], [5.479, 0.891, 23.435], [1.505, 2.764, 15.989], [3.749, 9.934, 19.636], [8.29, 7.882, 23.495], [6.685, 4.821, 19.812], [7.966, 2.641, 21.681], [3.04, 7.893, 23.493], [9.266, 4.356, 19.602], [4.187, 2.641, 23.072], [7.091, 0.776, 19.906], [1.601, 0.889, 21.968], [0.416, 4.061, 17.386], [3.04, 0.888, 23.494], [2.721, 9.421, 18.025], [0.189, 9.641, 21.482], [5.481, 7.89, 23.439], [8.151, 9.477, 19.512], [5.33, 6.448, 19.39], [3.039, 4.393, 23.503], [4.188, 6.14, 23.072], [0.718, 9.548, 19.003], [5.439, 9.635, 21.479], [9.036, 10.415, 15.625], [5.848, 3.19, 14.272], [4.274, 8.069, 19.638], [0.196, 6.135, 21.489], [4.73, 1.027, 18.876], [0.23, 0.884, 23.442], [7.963, 9.637, 21.686], [0.176, 1.557, 17.29], [6.092, 1.414, 14.311], [6.419, 0.768, 15.903], [7.461, 9.792, 16.03], [4.634, 6.114, 12.912], [0.983, 4.089, 13.169], [9.267, 6.046, 17.836], [6.931, 4.613, 14.601], [4.125, 2.974, 13.57], [1.021, 0.994, 15.119], [0.3, 3.995, 14.809], [2.734, 3.357, 14.482], [9.733, 0.487, 19.388], [6.749, 8.236, 15.585], [9.639, 8.267, 19.14], [3.328, 10.294, 13.33], [8.622, 9.217, 12.395], [6.46, 8.024, 12.817], [4.408, 1.201, 13.703]]}, "structure_after_r2SCAN": {"cell_angstrom": [10.5, 10.5, 29.0], "elements": "Si O Si O O Si Si O Si O O O O Si O Si O O O O Si O Si O O Si Si Si O O O O Si O O Si O O O Si O O O Si O Si O O O O O O O Si Si O O O O O O O Si Si Si O Si O O Si O O Hf Hf Hf Hf Hf O O O Hf Hf O Hf Hf O O O O O O Hf O O O O O O Hf Hf O Hf O O O O O O Hf O O O Hf O Hf O Hf Hf O O O O O Hf O Hf O O O O O Hf Hf O Hf Hf O O O O O O O O O Al O Al Hg Al O Al Al O O O O O O Al O Hg O", "tags": "1111001010010000000001011110000101010010101000101011001100011111111100112221222221112211211212121111121211121212221211212212121212211221211121221111111111111111111", "positions_angstrom": [[6.945, 4.756, 9.28], [5.944, 3.286, 17.542], [0.987, 1.305, 11.781], [2.078, 0.331, 12.421], [0.617, 8.298, 5.989], [5.634, 7.336, 8.669], [5.822, 7.176, 16.066], [6.863, 6.361, 9.119], [9.67, 8.28, 11.585], [8.092, 10.269, 8.065], [0.619, 5.64, 6.124], [4.888, 7.917, 9.992], [3.835, 1.949, 5.498], [0.667, 4.243, 6.954], [4.625, 6.351, 7.843], [8.202, 0.136, 6.47], [4.425, 3.103, 7.74], [7.179, 9.641, 5.658], [0.771, 4.534, 8.553], [8.822, 2.155, 8.699], [4.677, 1.736, 8.578], [5.54, 4.256, 9.835], [8.435, 2.931, 7.332], [2.529, 9.188, 10.024], [6.444, 6.4, 17.339], [4.057, 3.861, 10.37], [10.63, 0.401, 15.978], [1.352, 7.004, 6.584], [7.817, 1.752, 6.347], [5.42, 7.312, 5.497], [9.778, 3.491, 6.632], [10.344, 8.998, 10.322], [3.579, 0.453, 6.141], [7.244, 5.694, 12.801], [2.006, 3.444, 6.522], [3.707, 8.529, 10.924], [9.753, 10.49, 5.99], [1.272, 7.04, 8.218], [3.009, 4.972, 9.692], [5.799, 8.831, 6.063], [3.021, 7.313, 11.808], [2.869, 7.014, 6.036], [1.303, 2.853, 12.036], [7.788, 0.97, 9.113], [6.238, 1.427, 8.902], [0.658, 9.84, 6.486], [8.053, 4.542, 10.442], [2.009, 0.063, 5.932], [0.933, 6.235, 10.599], [0.725, 9.852, 8.095], [7.999, 0.524, 10.619], [7.379, 0.92, 13.117], [3.978, 0.544, 7.719], [3.627, 3.347, 6.344], [1.487, 6.776, 11.998], [0.976, 0.88, 10.189], [5.976, 8.555, 7.656], [4.214, 4.76, 5.745], [7.401, 4.099, 7.855], [1.686, 5.584, 13.07], [8.768, 7.008, 11.177], [4.476, 9.394, 12.082], [8.482, 5.485, 11.692], [1.61, 5.712, 9.238], [8.511, 0.389, 12.148], [4.051, 3.92, 11.965], [1.055, 9.861, 9.662], [9.715, 4.821, 12.432], [4.566, 9.791, 5.58], [4.319, 6.324, 6.24], [9.964, 1.041, 12.338], [3.912, 2.249, 9.943], [6.911, 4.437, 21.751], [9.498, 2.684, 22.85], [4.248, 9.686, 22.843], [0.151, 5.939, 19.217], [9.5, 9.683, 22.847], [8.351, 0.937, 23.275], [5.502, 6.185, 21.267], [2.78, 6.186, 21.462], [1.664, 4.437, 21.754], [2.447, 8.429, 16.191], [4.28, 7.52, 16.351], [7.772, 4.614, 17.94], [9.497, 6.182, 22.849], [5.542, 4.44, 23.226], [2.984, 2.794, 17.386], [1.297, 4.374, 19.62], [0.292, 7.939, 23.216], [1.542, 7.856, 19.592], [6.995, 7.966, 19.679], [1.664, 7.937, 21.746], [8.166, 4.853, 15.55], [8.35, 4.437, 23.278], [0.407, 7.834, 12.56], [0.291, 4.432, 23.224], [7.516, 9.922, 17.533], [8.418, 2.652, 17.922], [10.22, 5.432, 15.937], [6.751, 1.41, 17.845], [3.069, 9.165, 14.515], [6.913, 7.932, 21.748], [0.627, 9.5, 16.688], [2.777, 2.689, 21.466], [2.04, 0.648, 19.671], [4.032, 5.15, 18.767], [5.647, 6.012, 14.843], [0.253, 2.679, 21.268], [4.299, 3.254, 18.678], [8.032, 6.183, 21.456], [1.268, 6.773, 15.889], [5.499, 2.695, 21.267], [6.915, 0.937, 21.748], [2.777, 9.687, 21.455], [10.302, 2.705, 18.927], [5.54, 0.938, 23.215], [1.657, 2.832, 15.942], [3.869, 10.026, 19.478], [8.351, 7.93, 23.275], [6.696, 4.827, 19.56], [8.027, 2.688, 21.461], [3.101, 7.94, 23.273], [9.27, 4.432, 19.411], [4.248, 2.688, 22.852], [7.2, 0.792, 19.68], [1.662, 0.936, 21.748], [0.462, 4.123, 17.23], [3.101, 0.935, 23.274], [2.814, 9.522, 17.841], [0.25, 9.688, 21.262], [5.542, 7.937, 23.219], [8.273, 9.522, 19.329], [5.394, 6.477, 19.217], [3.1, 4.44, 23.283], [4.25, 6.187, 22.852], [0.823, 9.673, 18.829], [5.5, 9.682, 21.26], [9.186, 10.523, 15.363], [5.966, 3.311, 14.06], [4.302, 8.117, 19.415], [0.257, 6.182, 21.269], [4.867, 1.086, 18.674], [0.291, 0.932, 23.222], [8.024, 9.684, 21.466], [0.287, 1.591, 17.132], [6.205, 1.541, 14.183], [6.527, 0.831, 15.726], [7.61, 9.902, 15.8], [3.398, 6.031, 14.451], [0.667, 4.092, 13.021], [9.309, 6.086, 17.58], [6.91, 4.792, 14.348], [4.199, 3.042, 13.437], [1.264, 1.057, 15.002], [0.329, 3.897, 14.716], [3.041, 3.616, 14.59], [9.822, 0.532, 19.182], [6.753, 8.352, 15.353], [9.794, 8.254, 19.035], [3.451, 10.355, 13.311], [8.654, 9.256, 12.394], [6.184, 7.811, 12.891], [4.506, 1.275, 13.622]]}, "run_times": ["melt and quench of 2 cells with the learned potential PET-MAD, 64 runs (163 atoms): 2,232 to 5,127 s each on 4 vCPUs (AMD EPYC, Intel Xeon).", "r²SCAN relaxation, 123 runs (163 atoms): 96 to 1,731 s each on 16 vCPUs (AMD EPYC, Intel Xeon).", "HSE06 single point, 3 runs (163 atoms): 412 to 767 s each on 16 vCPUs (AMD EPYC, Intel Xeon)."]}